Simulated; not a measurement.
{"formula": "K2SO4", "space_group": "Pnma", "property": "the electronic and static permittivities, Born charges and optical vibrations at Γ", "method": {"name": "a repeat of the dielectric response, starting from the crystal as relaxed in r²SCAN", "program": "VASP 6.6.1", "run_in": "r²SCAN", "the_first_calculation_was_run_in": "r²SCAN", "as_run": ["VASP calculated the response to a field from finite fields, and the vibrations at Γ from displacements in r²SCAN, for the crystal as our DFT code relaxed it."], "by_quantity": ["birefringence: r²SCAN, of the electrons alone, at long wavelengths; in size", "refractive index: r²SCAN, of the electrons alone, at long wavelengths"], "the_first_calculation_in_general": "Perturbation theory gives the electronic permittivity and, except in most magnets, the Born charges. Where it can't take the ground state's functional, another stands in. Harmonic vibrations give the ions' part. Against measurements, r²SCAN's electronic permittivity was typically 5% off (HSE06's 2%), at worst 31% high or 66% low, and the top frequency 3%. Across 120 crystals, r²SCAN's static permittivity was typically 4% off below 20, and 21% above. Our DFT code gives the electrons' response and force constants. A repeat uses VASP. Our own scripts take slopes where runs give only forces or Berry phases, impose symmetry and sum rules, find the modes, and apply Gonze and Lee's formulas.", "caveats": ["VASP's response to a field is on a fixed k-mesh, and unlike our DFT code's has no test of its own error."]}, "notes": ["VASP calculated the response to a field from finite fields, and the vibrations at Γ from displacements in r²SCAN, for the crystal as our DFT code relaxed it.", "VASP's response to a field is on a fixed k-mesh, and unlike our DFT code's has no test of its own error. We set its finite fields up to 2.5 times as strong as those from which VASP warns of tunnelling."], "structure": {"cell": {"a": 7.46, "b": 5.739, "c": 10.038}, "sites": [["K", "4c", 0.0116, 0.25, 0.2013], ["K", "4c", 0.3295, 0.25, 0.9103], ["S", "4c", 0.2671, 0.25, 0.5799], ["O", "4c", 0.2015, 0.25, 0.4398], ["O", "4c", 0.4651, 0.25, 0.5835], ["O", "8d", 0.1975, 0.0388, 0.6481]], "relaxed_in": "r²SCAN", "starting_structure": "a measured one from the Crystallography Open Database"}, "values": {"electronic_permittivity": 2.28, "static_permittivity": 6.1, "refractive_index": 1.509, "birefringence": 0.006, "lowest_optical_vibration_at_Γ_in_cm⁻¹": 51, "highest_vibration_at_Γ_without_the_longitudinal_shift_in_cm⁻¹": 1150, "highest_vibration_at_Γ_with_the_longitudinal_shift_in_cm⁻¹": 1175}, "notes_on_the_results": {"notes": ["Electronic permittivity ε∞, with the ions held: 2.29 along a, 2.28 along b and 2.27 along c, with a mean of 2.28. Well below the gap and above the vibrations, the mean gives a refractive index of 1.509, and the birefringence is 0.006.", "Born charges in e, as means over directions: K1 +1.21, K2 +1.17, S +3.23, O1 −1.41 (principal values −2.16, −1.05 and −1.04), O2 −1.37 (principal values −2.17, −0.98 and −0.96), O3 −1.41 (principal values −2.18, −1.04 and −1.01).", "Static permittivity, with the ions free and the cell held: 5.35 along a, 6.75 along b and 6.18 along c, with a mean of 6.09. Of the 3.82 that the ions add to the mean, 0.59 comes from the vibration at 151 cm⁻¹ (kinetic energy 47% K and 46% O), 0.54 from that at 90 cm⁻¹ (82% O and 15% K) and 0.46 from that at 114 cm⁻¹ (68% K and 27% O). The polar vibrations' mean frequency, weighted by what each adds and taken over inverse squares, is 133 cm⁻¹.", "Optical vibrations at Γ, without the longitudinal shift, run from 51 to 1150 cm⁻¹, and number 81. The lowest one's kinetic energy is 61% O, 25% K and 14% S, and the highest one's 55% O and 45% S. With the field that a long polar wave brings, the highest frequency in any direction is 1175 cm⁻¹."]}, "run_times": {"this_calculation": ["VASP, r²SCAN finite-field permittivity and Born charges with their ground state (28 atoms, 24 k-points): 56 min on 16 vCPUs (AMD EPYC).", "VASP, r²SCAN forces in one displaced cell for Γ phonons, 26 runs (28 atoms, 24 k-points): 1.9 to 4.7 min each on 16 vCPUs, summing to 84 min.", "Together these used 37 vCPU-hours."]}}